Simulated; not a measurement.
{"formula": "La3Cu2In", "space_group": "P4/mmm", "property": "magnetic ordering temperature, exchange couplings and magnons", "method": {"name": "r²SCAN linear response, with a classical Monte Carlo", "program": "The DFT code and UppASD 6.0.2"}, "notes": ["The spins are turned slightly, with all the electrons free to relax, and the energy is mapped on E = −Σ J e·e over pairs of unit vectors, so a positive J favours parallel spins.", "The model leaves out anisotropy, which can hold a collinear order against a small gain.", "The Curie–Weiss temperature is much rougher than an ordering temperature, and can have the wrong sign where couplings compete.", "A coupling's neighbours are the number of such pairs that an atom of its first site has, on average.", "An element's sites are numbered as they come in the structure."], "caution": "Some of these results are doubtful; see the notes after them.", "structure": {"cell": {"a": 3.681, "c": 11.684}, "sites": [["La", "1a", 0, 0, 0], ["La", "2g", 0, 0, 0.3086], ["Cu", "2h", 0.5, 0.5, 0.151], ["In", "1d", 0.5, 0.5, 0.5]], "relaxed_in": "r²SCAN", "starting_structure": "a calculated one from the Alexandria database"}, "values": {"curie_temperature_K": null, "mean_field_temperature_K": null, "curie_weiss_temperature_K": 61, "model_keeps_the_order": false, "magnon_bandwidth_meV": null, "mean_spins_with_what_they_induce_μB": {"La2": 0.26}, "chief_couplings": [{"pair": "La2–La2", "distance_Å": 3.68, "neighbours": 4, "J_meV": 2.77}, {"pair": "La2–La2", "distance_Å": 4.47, "neighbours": 1, "J_meV": 1.91}, {"pair": "La2–La2", "distance_Å": 5.21, "neighbours": 4, "J_meV": -0.18}, {"pair": "La2–La2", "distance_Å": 6.86, "neighbours": 4, "J_meV": -0.6}, {"pair": "La2–La2", "distance_Å": 7.21, "neighbours": 1, "J_meV": 0.25}, {"pair": "La2–La2", "distance_Å": 7.36, "neighbours": 4, "J_meV": 0.7}, {"pair": "La2–La2", "distance_Å": 8.23, "neighbours": 8, "J_meV": 0.08}, {"pair": "La2–La2", "distance_Å": 8.9, "neighbours": 4, "J_meV": -0.08}]}, "ground_state": {"method": "r²SCAN", "program": "dft", "energy_above_hull_meV_per_atom": 68, "magnetic_order": "ferromagnetic", "kind_of_order_is_decided_in_this_method": false}, "notes_on_the_results": {"notes": ["No d or f shell in it has a moment of over 0.25 μB, so the model takes the atoms with the largest moments for its spins. Such moments needn't act as rigid spins, so its temperatures may be far off.", "In this calculation it is a metal.", "All of one atom's couplings add up to: La2 +15.7 meV. The model fades them out between 12 and 24 Å, and each sum is of the faded ones, though the chief couplings are given whole.", "Cooled in UppASD, the model ends in a spiral with a period of about 47 Å, 0.18 meV per spin below this order. That gain is 2.2% of the cooled state's energy. In that state the La2–La2 pairs at 4.47 Å that are parallel in this order have a mean cosine of +0.70, and the La2–La2 pairs at 6.86 Å that are parallel in this order have a mean cosine of +0.70.", "In a classical Monte Carlo (UppASD) the cooled state orders at 44 K, against 62 K in mean field. Since that state isn't the collinear order that was calculated, neither of its temperatures is given as a value. Moments this small change their size as they turn, which the model leaves out, so the temperatures may be wrong by a factor of two or more.", "The response is on a k-mesh of 980 points, with a smearing of 0.1 eV.", "A metal's distant couplings converge slowly. In our test on 142 metals of up to 16 atoms, by the force theorem, a k-mesh 1.5 times as fine, with the couplings faded out by 36 Å, changed the mean-field temperature by a median 1%. It changed those stiffnesses and magnon speeds that we would give as values by a median 3%, and one in ten by over 14%, and it reversed the order's stability against small turns in 9 of the metals.", "The remaining notes are on the crystal's structure and ground state.", "The magnetic order is undecided, since a rougher run with opposed spins, which are slight within the atomic spheres, ended near or below parallel spins and wasn't followed up. DFT often gives a metal weak moments that the real one lacks, so this one's may not be real."]}, "run_times": {"this_property": ["r²SCAN single point (6 atoms, 100 k-points, spin-polarised, light settings): 14 s on 4 vCPUs (Intel Xeon).", "r²SCAN single point with exchange couplings (6 atoms, 980 k-points, spin-polarised): 15 min on 8 vCPUs (Intel Xeon).", "UppASD, classical Heisenberg Monte Carlo temperature scan with the model's ground state (2 spins and 732 couplings per cell, supercells of some thousands of spins): 9.9 min on 2 vCPUs (AMD EPYC).", "Together these used 2.4 vCPU-hours."]}}